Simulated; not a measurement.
{"formula": "CoV3O8", "space_group": "P1", "property": "band gap", "method": {"name": "HSE06, without phonons or spin–orbit coupling", "program": "dft", "known_error": "In our tests on 44 magnetic insulators of 3d metals, HSE06 missed the measured gap, mostly an edge of absorption, by 0.7 eV on average, and was usually too wide."}, "notes": ["Whether the gap is direct is judged in the zone of the magnetic cell, which is twice as large as the crystal's primitive cell and folds its bands.", "HSE06 can hold up moments and open a false gap in a compound that is really a metal, as many with one d electron or a mixed valence are.", "The remaining notes are on the crystal's structure and ground state.", "r²SCAN+U can choose the wrong magnetic order, or give one to a crystal that really has none."], "structure": {"cell": {"a": 5.721, "b": 5.799, "c": 7.907, "alpha": 89.77, "beta": 89.67, "gamma": 89.74}, "sites": [["Co", "1a", 0, 0, 0], ["V", "1a", 0.0654, 0.5022, 0.7488], ["V", "1a", 0.4976, -0.0134, 0.2528], ["V", "1a", 0.5682, 0.4857, 0.5003], ["O", "1a", 0.0223, 0.2957, 0.8906], ["O", "1a", 0.0504, 0.7608, 0.8366], ["O", "1a", 0.2278, 0.9835, 0.1771], ["O", "1a", 0.3449, 0.4632, 0.6534], ["O", "1a", 0.5346, 0.7514, 0.3948], ["O", "1a", 0.5432, 0.2445, 0.3671], ["O", "1a", 0.693, 0.9699, 0.0982], ["O", "1a", 0.8511, 0.4822, 0.5884]], "relaxed_in": "r²SCAN+U (U = 2.3 eV on Co and 1 eV on V)", "starting_structure": "a calculated one from the Alexandria database"}, "values": {"band_gap_eV": 2.2, "gap_type": "indirect", "least_direct_gap_eV": 2.24, "sizes_of_the_largest_moments_within_atomic_spheres_μB": {"Co": 2.5, "V": 0.67}}, "measured": ["Measured on CoV3O8 (alpha, orthorhombic Ibam): ordered moment 3.53 μB (for Co, 5 K, single crystal neutron diffraction)."], "ground_state": {"method": "r²SCAN+U", "program": "dft", "energy_above_hull_meV_per_atom": 78, "band_gap_eV": 0.85, "magnetic_order": "antiferromagnetic"}, "notes_on_the_results": {"notes": ["The remaining notes are on the crystal's structure and ground state.", "The crystal lies 78 meV per atom above another structure of this formula, one from the Materials Project in space group Iba2."]}, "run_times": {"this_property": ["HSE06 single point with band energies (24 atoms, 16 k-points, bands at 1 k-point, spin-polarised): 89 s on 32 vCPUs (AMD EPYC)."]}}